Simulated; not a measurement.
{"formula": "NaGaSn2Br6", "space_group": "R3", "property": "band gap", "method": {"name": "HSE06, without phonons or spin–orbit coupling, but for the values that name the coupling", "program": "dft", "known_error": "In our tests on 31 oxides and halides of Zn, Cd, Ga, In, Ge, Sn or Sb, HSE06's gap was nearly always narrower than the measured one, by 0.55 eV on average."}, "notes": ["HSE06's band edges were sought on its k-mesh, at points where the ground state's bands lie at or near their edges, and where its own levels pointed to a narrower gap. So a place that symmetry doesn't fix is usually taken from those bands, and is only rough.", "The change that spin–orbit coupling makes to the gap is from HSE06 made self-consistent with it.", "If this is a halide perovskite, its gap with the coupling is far too narrow: in our tests by 0.5 eV with germanium, and in static cubic cells by 1.1 to 2.1 with tin and 1.5 with lead.", "Coordinates of k are in the reciprocal axes of the conventional cell."], "structure": {"cell": {"a": 7.789, "c": 19.247}, "sites": [["Na", "3a", 0, 0, 0], ["Ga", "3a", 0, 0, 0.4898], ["Sn", "3a", 0, 0, 0.199], ["Sn", "3a", 0, 0, 0.6917], ["Br", "9b", 0.0234, 0.2999, 0.6019], ["Br", "9b", 0.0644, 0.69, 0.7747]], "relaxed_in": "r²SCAN+rVV10", "starting_structure": "a calculated one from the Alexandria database"}, "values": {"band_gap_eV": 3.04, "gap_type": "indirect, but nearly direct", "valence_top_at": "Γ", "conduction_bottom_at": "near k = (0.07, 0.19, 0.39)", "least_direct_gap_eV": 3.07, "least_direct_gap_at": "near k = (0, 0, 0.17)", "band_gap_with_spin_orbit_eV": 2.81, "least_direct_gap_with_spin_orbit_eV": 2.83}, "ground_state": {"method": "r²SCAN+rVV10", "program": "dft", "energy_above_hull_meV_per_atom": 93, "band_gap_eV": 2.63, "band_gap_with_spin_orbit_eV": 2.41, "magnetic_order": "none"}, "notes_on_the_results": {"notes": ["At their nearest, the two edges' k-points lie 0.25 Å⁻¹ apart."]}, "run_times": {"this_property": ["HSE06 single point with band energies, 2 runs (10 atoms): 16 s (16 k-points, bands at 4 k-points) and 22 s (3×3×3 k-mesh, bands at 5 k-points) on 16 vCPUs (Intel Xeon).", "HSE06+SOC single point with band energies (10 atoms, 16 k-points, bands at 4 k-points): 2.6 min on 16 vCPUs (Intel Xeon).", "Together these used 53 vCPU-minutes."]}}